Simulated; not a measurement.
{"formula": "BaB4O7", "space_group": "Pmn2_1", "property": "large polarons", "method": {"name": "r²SCAN, by Fröhlich's model and Feynman's solution of it, from the band masses, the Born charges and the vibrations at Γ", "program": "dft", "known_error": "In our tests on six simple semiconductors and halides, the electrons' coupling lay within 20% of the value that follows from measurements in five (listed by Devreese, arXiv:cond-mat/0004497) and was half of it in CuCl (whose measured phonon we took from memory), and holes, edges of d or f bands and compounds of Pb, Bi or Po weren't tested."}, "notes": ["Masses are in electron masses, at the polar phonons' energy from each band edge, and α is the Fröhlich coupling. The model leaves out short-range forces, which can trap a carrier whatever its α.", "Here k is in the reciprocal vectors of the cell that is given.", "The remaining notes are on the crystal's structure and ground state.", "The gap in r²SCAN is typically 20 to 30% too narrow, by our tests."], "caution": "Some of these results are doubtful; see the notes after them.", "values": {"electron_frohlich_coupling": 4.04, "electron_polaron_binding_meV": 364, "electron_polaron_mass_m_e": 6.2, "hole_frohlich_coupling": 7.62, "hole_polaron_binding_meV": null, "hole_polaron_mass_m_e": null, "mean_longitudinal_polar_phonon_meV": 85}, "structure": {"cell": {"a": 10.951, "b": 4.52, "c": 4.301}, "sites": [["Ba", "2a", 0, 0.2199, 0], ["B", "4b", 0.1232, 0.6752, 0.4689], ["B", "4b", 0.2481, 0.8219, -0.0026], ["O", "2a", 0, 0.7529, 0.5701], ["O", "4b", 0.1377, 0.7347, 0.1404], ["O", "4b", 0.1482, 0.3656, 0.5344], ["O", "4b", 0.2174, 0.8766, 0.6441]], "relaxed_in": "r²SCAN", "starting_structure": "a calculated one from the Alexandria database"}, "ground_state": {"method": "r²SCAN", "program": "dft", "energy_above_hull_meV_per_atom": 0, "magnetic_order": "none"}, "notes_on_the_results": {"notes": ["ε∞ is 3.16 and ε₀ is 9.00, and 1/ε∞ − 1/ε₀, as a mean over directions, is 0.205. The longitudinal polar modes that screen most lie between 21 and 162 meV. One mean stands for them only roughly.", "Electrons, at Γ: the conductivity mass is 1.9, and α uses ⟨√m⟩² = 2.1. Summed over the polar modes, α is 4.04, and with a mean phonon of 85 meV the length √(ħ/2mω) is 4.6 Å. The polaron is bound by 364 meV, and its mass is 6.2. With the band's anisotropy, the coupling is taken to add to the polaron's mass as α = 4.65 would in a round band. By direction and band, the masses run from about 0.99 to 4.2 or more, so one mass stands for them only roughly. So heavy a carrier, with so short a length, may really be a small polaron, which this model doesn't describe.", "Holes, at a point near k = (0, 0.17, 0.43): the conductivity mass is 6.2, and α uses ⟨√m⟩² = 7.4. Summed over the polar modes, α is 7.62, and with a mean phonon of 85 meV the length √(ħ/2mω) is 2.5 Å. The polaron is bound by 772 meV, and its mass is 280. With the band's anisotropy, the coupling is taken to add to the polaron's mass as α = 8.52 would in a round band. By direction and band, the masses run from about 4.5 to 19 or more, so one mass stands for them only roughly. The polaron's binding and mass count as no value, since so strongly coupled a carrier may well trap itself and hop, which a large polaron's model doesn't describe."]}, "run_times": {"this_property": ["r²SCAN DFPT Γ-point phonons, permittivity and Born charges with their ground state (24 atoms, 48 k-points, further k-points of its own for the field's response): 33 s on 16 vCPUs (AMD EPYC).", "r²SCAN single point with band energies, 2 runs (24 atoms, 48 k-points): 11 s (bands at 56 k-points) and 16 s (bands at 204 k-points) on 16 vCPUs (AMD EPYC).", "r²SCAN single point with band energies, 3 runs (24 atoms, 48 k-points): from 8 s (bands at 1 k-point) to 17 s (bands at 11 k-points) on 4 vCPUs (AMD EPYC), summing to 34 s.", "Together these used 18 vCPU-minutes."]}}